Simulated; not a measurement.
{"formula": "Ti3Pd2Cu", "space_group": "Cmmm", "property": "orbital make-up of the electronic states", "method": {"name": "r²SCAN, with Löwdin's projections of the states", "program": "our DFT code", "known_error": "In our tests on 61 crystals, our DFT code and VASP agreed within 0.05 eV on a centre and 1 point on a share nine times in ten, but another choice of orbitals often changes a share by 10 to 60% of itself, and typically moves a centre by 0.1 eV, or by 0.3 for an early metal's d and 0.7 for a metal's p."}, "notes": ["Our DFT code projects the states on free atoms' orbitals, made orthogonal by Löwdin's method, and our own script averages over energy, so counts and shares are approximate.", "A shell's centre is the mean energy of the middle 80% of its filled states, over all its element's atoms, and its marks are the means around their 10% and 90% points. Its count includes its share of the bonds, so a formally empty shell has one too.", "Energies are from the Fermi level, and states are counted down to −12 eV, or −17 for Ti 3d. A shell may have gaps between its marks, so its centre is a mean and needn't be a level. Weight in a distant band can pull a mark far out, and the centre too.", "Densities of states are of both spins, and are converged to about 5%, except beside narrow peaks and in dips. Those at the Fermi level are averaged over about 0.1 eV, so beside a steep edge they take in its tail.", "The rest of the states lies in shells that aren't named, such as most elements' outer s, or in no orbital, as between the atoms. Most metals' empty p shells aren't projected on, so their neighbours' counts and shares take in part of that weight.", "The remaining notes are on the crystal's structure and ground state.", "r²SCAN can give a metal moments that are too large, or that the real one lacks, and can choose the wrong order."], "values": {"filled_shells": {"Ti 3d": {"electrons_per_atom": 2.9, "centre_eV": -1.72, "lower_mark_eV": -4.6, "upper_mark_eV": -0.2}, "Pd 4d": {"electrons_per_atom": 9.2, "centre_eV": -3.92, "lower_mark_eV": -5.0, "upper_mark_eV": -2.4}, "Cu 3d": {"electrons_per_atom": 9.7, "centre_eV": -3.29, "lower_mark_eV": -4.3, "upper_mark_eV": -2.4}}, "states_at_the_fermi_level_per_eV_per_atom": 0.77, "mean_states_per_eV_per_atom_in_ranges_from_the_fermi_level": {"−1.5 to 0 eV": 0.84, "−0.3 to 0 eV": 0.84, "0 to 0.3 eV": 0.79, "0 to 1.5 eV": 1.0}, "shares_at_the_fermi_level_percent": {"Ti 3d": 71, "Pd 4d": 11, "Cu 3d": 3, "the rest": 14}, "states_at_the_fermi_level_per_eV_per_atom_of_its_element": {"Ti 3d": 1.11, "Pd 4d": 0.25, "Cu 3d": 0.16}}, "structure": {"cell": {"a": 3.923, "b": 11.841, "c": 3.876}, "sites": [["Ti", "2a", 0, 0, 0], ["Ti", "4i", 0, 0.336, 0], ["Pd", "4j", 0, 0.1638, 0.5], ["Cu", "2c", 0.5, 0, 0.5]], "relaxed_in": "r²SCAN", "starting_structure": "a calculated one from the Alexandria database"}, "ground_state": {"method": "r²SCAN", "program": "our DFT code", "energy_above_hull_meV_per_atom": 66, "magnetic_order": "antiferromagnetic"}, "notes_on_the_results": {"notes": ["Within 1.5 eV of the Fermi level the density of states, per eV and atom and averaged over about 0.1 eV, is highest (1.20) at +0.85 eV. Within 1.5 eV of the Fermi level it is lowest (0.60) at the lower end of that range."]}, "run_times": {"this_property": ["Our DFT code, r²SCAN single point with density of states (12 atoms, 500 k-points, 2,916-point k-mesh for the density of states, spin-polarised): 89 s on 16 vCPUs (AMD EPYC)."]}}